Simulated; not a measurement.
{"formula": "RaMnOsO6", "space_group": "C2", "property": "Bader charges", "method": {"name": "r²SCAN+U (U = 1.7 eV on Mn), with Bader's analysis of the density", "program": "our DFT code", "known_error": "In our tests on over 100 crystals, our DFT code's and VASP's mean charges of an element differed by 0.01 e in the median, and by about 0.3 e at most, in perchlorates, where our DFT code's match a calculation with all the electrons."}, "notes": ["A Bader charge is not an oxidation state: in a salt it's usually smaller, and in an alloy it also counts how the atoms share the space.", "Our own script averages the atoms' charges, and gives any maximum of the density on a bond between two like atoms of a non-metal or metalloid to those atoms.", "The values leave out spin–orbit coupling.", "The remaining notes are on the crystal's structure and ground state.", "Nearly all the compounds of Ra from which the hull is built are copies of like elements' compounds, so a missing competing phase is likelier than usual.", "The magnetic orders were compared without spin–orbit coupling, which is strong on Os, and can change which is lowest.", "r²SCAN+U can choose the wrong magnetic order, or give one to a crystal that really has none."], "caution": "The crystal's structure or ground state is in some doubt; see the notes after the results.", "structure": {"cell": {"a": 5.2, "b": 8.799, "c": 5.881, "beta": 91.26}, "sites": [["Ra", "2a", 0, 0, 0], ["Mn", "2b", 0, 0.6713, 0.5], ["Os", "2b", 0, 0.332, 0.5], ["O", "4c", 0.1108, 0.5048, 0.6788], ["O", "4c", 0.1949, 0.8077, 0.6817], ["O", "4c", 0.2036, 0.203, 0.6843]], "relaxed_in": "r²SCAN+U (U = 1.7 eV on Mn)", "starting_structure": "a guess, made by putting other elements into another crystal's structure, with its cell estimated from like compounds, by learned potentials and a fit to DFT's volumes"}, "values": {"mean_charges_e": {"Ra": 1.75, "Mn": 2.0, "Os": 2.54, "O": -1.05}, "mean_basin_volumes_Å3": {"Ra": 29.6, "Mn": 6.8, "Os": 10.4, "O": 14.5}}, "ground_state": {"method": "r²SCAN+U", "program": "our DFT code", "energy_above_hull_meV_per_atom": 0, "magnetic_order": "antiferromagnetic", "kind_of_order_is_decided_in_this_method": false}, "notes_on_the_results": {"notes": ["The remaining notes are on the crystal's structure and ground state.", "The crystal's relaxation began in space group P1 with 9 atoms in the primitive cell, and ended within 0.03 Å of the higher symmetry of space group C2.", "The magnetic order is undecided, since the lowest states are too close to rank with confidence.", "The gap depends on the order: in r²SCAN+U and on the same k-points, another state, with a net moment of 1.0 μB per formula unit, has a gap that is 0.13 eV narrower.", "The crystal has moments on Os, which has no U, and in our tests on such compounds the gap in r²SCAN+U was typically a third of HSE06's."]}, "run_times": {"this_property": ["Our DFT code, r²SCAN+U single point with Bader charges (18 atoms, 168 k-points, spin-polarised): 93 s on 16 vCPUs (Intel Xeon)."]}}